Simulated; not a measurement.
{"formula": "CaMg7", "space_group": "Fm-3m", "property": "Bader charges", "method": {"name": "r²SCAN, with Bader's analysis of the density", "program": "our DFT code", "known_error": "In our tests on over 100 crystals, our DFT code's and VASP's mean charges of an element differed by 0.01 e in the median, and by about 0.3 e at most, in perchlorates, where our DFT code's match a calculation with all the electrons."}, "notes": ["Sites are numbered by element in the order of the structure's list, and are given only where an element's atoms differ by 0.05 e or more.", "A Bader charge is not an oxidation state: in a salt it's usually smaller, and in an alloy it also counts how the atoms share the space.", "Our own script averages the atoms' charges, and gives any maximum of the density on a bond between two like atoms of a non-metal or metalloid to those atoms.", "Electrons between the atoms, as in an electride, count as an atom's unless the density has a maximum there."], "caution": "The crystal's structure or ground state is in some doubt; see the notes after the results.", "values": {"mean_charges_e": {"Ca": 1.15, "Mg": -0.16}, "charges_of_unlike_sites_e": {"Mg1": 0.48, "Mg2": -0.27}, "mean_basin_volumes_Å3": {"Ca": 16.2, "Mg": 26.4}}, "structure": {"cell": {"a": 9.297}, "sites": [["Ca", "4a", 0, 0, 0], ["Mg", "4b", 0.5, 0.5, 0.5], ["Mg", "24d", 0, 0.25, 0.25]], "relaxed_in": "r²SCAN", "starting_structure": "a calculated one from the Alexandria database"}, "ground_state": {"method": "r²SCAN", "program": "our DFT code", "energy_above_hull_meV_per_atom": 92, "magnetic_order": "none"}, "notes_on_the_results": {"notes": ["The remaining notes are on the crystal's structure and ground state.", "Another structure of this formula, one from the Materials Project in space group P-6m2, lies 26 meV per atom below the crystal."]}, "run_times": {"this_property": ["Our DFT code, r²SCAN single point with Bader charges (8 atoms, 432 k-points): 6 s on 4 vCPUs (AMD EPYC)."]}}